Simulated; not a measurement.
{"formula": "La3NiZn3", "space_group": "Imm2", "property": "Bader charges", "method": {"name": "r²SCAN, with Bader's analysis of the density", "program": "our DFT code", "known_error": "In our tests on over 100 crystals, our DFT code's and VASP's mean charges of an element differed by 0.01 e in the median, and by about 0.3 e at most, in perchlorates, where our DFT code's match a calculation with all the electrons."}, "notes": ["Sites are numbered by element in the order of the structure's list, and are given only where an element's atoms differ by 0.05 e or more.", "A Bader charge is not an oxidation state: in a salt it's usually smaller, and in an alloy it also counts how the atoms share the space.", "Our own script averages the atoms' charges, and gives any maximum of the density on a bond between two like atoms of a non-metal or metalloid to those atoms.", "Electrons between the atoms, as in an electride, count as an atom's unless the density has a maximum there."], "structure": {"cell": {"a": 3.858, "b": 4.596, "c": 19.296}, "sites": [["La", "2a", 0, 0, 0], ["La", "2a", 0, 0, 0.3625], ["La", "2b", 0, 0.5, 0.1698], ["Ni", "2b", 0, 0.5, 0.6044], ["Zn", "2a", 0, 0, 0.5431], ["Zn", "2a", 0, 0, 0.8103], ["Zn", "2b", 0, 0.5, 0.735]], "relaxed_in": "r²SCAN", "starting_structure": "a calculated one from the Alexandria database"}, "values": {"mean_charges_e": {"La": 1.17, "Ni": -0.94, "Zn": -0.86}, "charges_of_unlike_sites_e": {"La1": 1.06, "La2": 1.09, "La3": 1.37, "Zn1": -0.9, "Zn2": -1.02, "Zn3": -0.66}, "mean_basin_volumes_Å3": {"La": 26.2, "Ni": 19.9, "Zn": 24.2}}, "ground_state": {"method": "r²SCAN", "program": "our DFT code", "energy_above_hull_meV_per_atom": 27, "magnetic_order": "none"}, "run_times": {"this_property": ["Our DFT code, r²SCAN single point with Bader charges (7 atoms, 512 k-points): 66 s on 4 vCPUs (AMD EPYC)."]}}